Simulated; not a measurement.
{"formula": "C8H8CdN6S2", "space_group": "P2_1/c", "property": "orbital make-up of the electronic states", "method": {"name": "r²SCAN+rVV10, with Löwdin's projections of the states", "program": "our DFT code", "known_error": "In our tests on 61 crystals, our DFT code and VASP agreed within 0.05 eV on a centre and 1 point on a share nine times in ten, but another choice of orbitals often changes a share by 10 to 60% of itself, and typically moves a centre by 0.1 eV, or by 0.3 for an early metal's d and 0.7 for a metal's p."}, "notes": ["Our DFT code projects the states on free atoms' orbitals, made orthogonal by Löwdin's method, and our own script averages over energy, so counts and shares are approximate.", "A shell's centre is the mean energy of the middle 80% of its filled states, over all its element's atoms, and its marks are the means around their 10% and 90% points. Its count includes its share of the bonds, so a formally empty shell has one too.", "In our tests against measurement (in arXiv:1505.05245 and arXiv:2007.11150), r²SCAN put the d states of Zn and Cd 1.6 to 3.2 eV too high.", "Energies are from the valence-band top, and states are counted down to −12 eV, or −17 for Cd 4d. A shell may have gaps between its marks, so its centre is a mean and needn't be a level. Weight in a distant band can pull a mark far out, and the centre too.", "The shares of the highest filled and the lowest empty state are means over any states that are degenerate with them. Those within 0.3 eV can differ, since a flatter band nearby can outweigh that state.", "The rest of the states lies in shells that aren't named, such as most elements' outer s, or in no orbital, as between the atoms. Most metals' empty p shells aren't projected on, so their neighbours' counts and shares take in part of that weight.", "The remaining notes are on the crystal's structure and ground state.", "The gap in r²SCAN+rVV10 is typically 20 to 30% too narrow, by our tests."], "caution": "Some of these results are doubtful; see the notes after them.", "structure": {"cell": {"a": 7.689, "b": 5.641, "c": 14.198, "beta": 107.77}, "sites": [["Cd", "2a", 0, 0, 0], ["C", "4e", 0.0833, -0.0015, 0.3972], ["C", "4e", 0.3555, 0.6881, 0.134], ["C", "4e", 0.4365, 0.0322, 0.0945], ["C", "4e", 0.4585, 0.199, 0.3282], ["N", "4e", 0.1196, 0.1746, 0.4429], ["N", "4e", 0.2915, 0.6031, 0.5857], ["N", "4e", 0.4108, 0.082, 0.854], ["H", "4e", 0.2647, 0.5455, 0.1378], ["H", "4e", 0.2821, 0.0166, 0.8393], ["H", "4e", 0.3583, 0.0744, 0.2863], ["H", "4e", 0.4342, 0.2085, 0.0647], ["S", "4e", 0.0294, 0.7448, 0.8323]], "relaxed_in": "r²SCAN+rVV10", "starting_structure": "a measured one from the Crystallography Open Database"}, "values": {"filled_shells": {"Cd 4d": {"electrons_per_atom": 10.0, "centre_eV": -6.74, "lower_mark_eV": -7.4, "upper_mark_eV": -5.0}, "C 2p": {"electrons_per_atom": 2.6, "centre_eV": -4.67, "lower_mark_eV": -9.4, "upper_mark_eV": -0.5}, "N 2p": {"electrons_per_atom": 3.7, "centre_eV": -4.42, "lower_mark_eV": -9.8, "upper_mark_eV": -1.0}, "H 1s": {"electrons_per_atom": 0.6, "centre_eV": -6.99, "lower_mark_eV": -10.3, "upper_mark_eV": -4.8}, "S 3p": {"electrons_per_atom": 4.4, "centre_eV": -1.93, "lower_mark_eV": -5.9, "upper_mark_eV": -0.2}}, "shares_within_0.3_eV_of_the_valence_band_top_percent": {"C 2p": 38, "S 3p": 38, "N 2p": 21, "Cd 4d": 2, "the rest": 2}, "shares_within_0.3_eV_of_the_conduction_band_bottom_percent": {"C 2p": 40, "N 2p": 26, "S 3p": 4, "H 1s": 2, "the rest": 28}, "shares_of_the_highest_filled_state_percent": {"C 2p": 88, "N 2p": 9, "S 3p": 2}, "shares_of_the_lowest_empty_state_percent": {"C 2p": 37, "N 2p": 20, "S 3p": 3, "H 1s": 3, "the rest": 37}}, "ground_state": {"method": "r²SCAN+rVV10", "program": "our DFT code", "energy_above_hull_meV_per_atom": 196, "magnetic_order": "none"}, "notes_on_the_results": {"notes": ["What a shell has below the lowest energy that is counted, as in the 2s bands of N, O and F, is left out, so its count can be short. That limit may run through a band here, so the marks and centres of H 1s may depend on it.", "The remaining notes are on the crystal's structure and ground state.", "Its volume ends 6% smaller than in the measured structure from which it began. The calculation leaves out thermal and zero-point expansion."]}, "run_times": {"this_property": ["Our DFT code, r²SCAN+rVV10 single point with density of states (50 atoms, 60 k-points, 320-point k-mesh for the density of states): 74 s on 16 vCPUs (AMD EPYC)."]}}